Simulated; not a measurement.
{"formula": "Sr2LaSbO6", "space_group": "P2_1/c", "property": "electronic permittivity and Born charges", "method": {"name": "HSE06 perturbation theory, with the ions held, on the structure from r²SCAN", "program": "dft", "known_error": "In our tests of HSE06 on 19 crystals without moments, the electronic permittivity was typically 2% from the measured one, and at worst 35% too low."}, "notes": ["Those differ slightly, which adds to the error of any difference between the runs, and can by itself fail a check.", "The indices and the reflectance, at normal incidence, hold well below the gap and above the vibrations, and the polarisability is by Clausius and Mossotti's relation. A single permittivity is a mean over directions, and the single index and the reflectance follow from the mean electronic permittivity. The principal indices are listed lowest first, and the birefringence is their spread.", "Tensors have x along a and y in the plane of a and b, and a Born tensor is that of the atom at its site's listed position, with a row for each direction of the field. An element's sites are numbered in the structure's order.", "The structure's stability wasn't tested in HSE06.", "The values leave out spin–orbit coupling.", "The remaining notes are on the crystal's structure and ground state.", "The gap in r²SCAN is typically 20 to 30% too narrow, by our tests."], "caution": "Some of these results are doubtful; see the notes after them.", "structure": {"cell": {"a": 5.907, "b": 6.055, "c": 10.266, "beta": 124.69}, "sites": [["Sr", "4e", 0.2618, 0.0444, 0.7492], ["La", "2a", 0, 0, 0], ["Sb", "2d", 0.5, 0, 0.5], ["O", "4e", 0.1792, 0.0369, 0.2742], ["O", "4e", 0.2745, 0.6859, 0.0463], ["O", "4e", 0.3758, 0.229, 0.0557]], "relaxed_in": "r²SCAN", "starting_structure": "a calculated one from the Materials Project"}, "values": {"electronic_permittivity": 3.62, "refractive_index": 1.9, "principal_refractive_indices": [1.893, 1.905, 1.907], "birefringence": 0.014, "reflectance_below_the_gap": 0.097, "electronic_polarisability_Å3_per_formula_unit": 16.8, "electronic_permittivity_tensor": [[3.63, 0, 0.01], [0, 3.64, 0], [0.01, 0, 3.58]], "born_charges_e": [{"site": "Sr", "mean": 2.46, "tensor": [[2.51, -0.1, -0.01], [-0.13, 2.48, 0.02], [-0.01, 0.01, 2.4]]}, {"site": "La", "mean": 4.26, "tensor": [[4.23, -0.26, 0.38], [0.08, 4.31, 0.12], [-0.2, 0.19, 4.23]]}, {"site": "Sb", "mean": 4.96, "tensor": [[4.92, -0.23, -0.36], [0.13, 5.01, -0.05], [0.25, -0.16, 4.95]]}, {"site": "O1", "mean": -2.36, "tensor": [[-1.97, -0.06, -0.08], [-0.14, -1.78, 0.03], [-0.06, 0.01, -3.32]]}, {"site": "O2", "mean": -2.36, "tensor": [[-2.61, 0.76, 0.02], [0.76, -2.65, 0.09], [0.01, 0.02, -1.83]]}, {"site": "O3", "mean": -2.35, "tensor": [[-2.5, -0.71, 0.07], [-0.74, -2.71, 0.1], [0.04, 0.14, -1.84]]}]}, "ground_state": {"method": "r²SCAN", "program": "dft", "energy_above_hull_meV_per_atom": 0, "magnetic_order": "none"}, "notes_on_the_results": {"notes": ["The field's k-mesh was a little too coarse. So HSE06's response is corrected by two thirds of the change that r²SCAN shows from that mesh to a converged one, since HSE06's electronic permittivity changed by about that share in our tests. Uncorrected, the mean electronic permittivity is 3.58.", "The remaining notes are on the crystal's structure and ground state.", "Learned potentials relaxed some other structures of this formula and put them higher, and DFT didn't calculate them, so one may still be lower."]}, "run_times": {"this_property": ["HSE06 single point (20 atoms, 8 k-points): 12 s on 16 vCPUs (AMD EPYC).", "HSE06 DFPT permittivity and Born charges with their ground state (20 atoms, 8 k-points): 5.7 min on 16 vCPUs (AMD EPYC).", "r²SCAN DFPT permittivity and Born charges with their ground state (20 atoms, 8 k-points): 32 s on 16 vCPUs (AMD EPYC).", "r²SCAN DFPT permittivity and Born charges with their ground state (20 atoms, 36 k-points, further k-points of its own for the field's response): 15 s on 16 vCPUs (AMD EPYC).", "Together these used 1.8 vCPU-hours."]}}